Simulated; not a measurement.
{"formula": "Ag2HgSnSe2S2", "space_group": "Fmm2", "property": "Mössbauer parameters", "of": {"nucleus": "119Sn"}, "method": {"name": "r²SCAN+rVV10", "program": "dft", "known_error": "In our tests its isomer shifts missed 27 measured ones by 0.12 mm/s on average, and its splittings were typically a quarter off, and too large for tin(II)."}, "notes": ["The parameters are for atoms at rest. Velocities are for the γ ray of 23.87 keV. The splitting has the sign of eQVzz, for the excited level's tabulated quadrupole moment Q of −132 mb (Stone, IAEA, INDC(NDS)-0833, 2021).", "The isomer shift is against CaSnO₃ or SnO₂, from the density at the nucleus by a straight line that is fitted to the measured shifts of 27 sites. How well it ranks similar crystals hasn't been tested.", "Spin–orbit coupling is left out, which can move the gradients at and beside Hg and Sn. In our tests it moved some heavy elements' by next to nothing, and Bi's in Bi₂Se₃ by over half.", "The remaining notes are on the crystal's structure and ground state.", "r²SCAN+rVV10 puts Cu's and Ag's filled d levels too high, so such a compound's gap is typically 0.6 to 1.1 eV too narrow, and can close."], "structure": {"cell": {"a": 8.166, "b": 8.421, "c": 12.063}, "sites": [["Ag", "8b", 0.25, 0.25, 0], ["Hg", "4a", 0, 0, 0.2337], ["Sn", "4a", 0, 0, 0.734], ["Se", "8c", 0, 0.2415, 0.8607], ["S", "8d", 0.2375, 0, 0.6119]], "relaxed_in": "r²SCAN+rVV10", "starting_structure": "a calculated one from the Open Quantum Materials Database"}, "values": {"sites": {"Sn": {"isomer_shift_mm_per_s": 1.58, "quadrupole_splitting_mm_per_s": -0.02, "Vzz_1e21_V_per_m2": 0.2, "asymmetry": 0.48, "Vzz_axis": "along a"}}}, "ground_state": {"method": "r²SCAN+rVV10", "program": "dft", "energy_above_hull_meV_per_atom": 33, "magnetic_order": "none"}, "notes_on_the_results": {"notes": ["By Löwdin's projections, Sn's valence shell holds 1.24 s and 1.99 p electrons, of which the p orbital along the axis of Vzz holds 0.65 electrons, and the two across it 0.67 each on average. These counts move charge from anions to cations, so they compare only between sites with like neighbours, and to about 0.03 electron. In our tests an imbalance of under 0.2 electron followed the gradient poorly. In a few test crystals an s electron was worth about +3.6 mm/s of shift, and a p electron −0.4."]}, "run_times": {"this_property": ["r²SCAN+rVV10 single point with electric field gradients, 2 runs (8 atoms): 17 s (972 k-points) and 27 s (2,025 k-points) on 16 vCPUs (AMD EPYC).", "r²SCAN+rVV10 single point (8 atoms, 384 k-points): 47 s on 4 vCPUs (AMD EPYC).", "Together these used 15 vCPU-minutes."]}}